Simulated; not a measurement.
{"formula": "MgO", "space_group": "Fm-3m", "property": "a dopant's or impurity's charge states, levels and formation energy", "of": {"defect": "Be on Mg's site"}, "series": ["Guests on Mg's site in MgO (Fm-3m)", "Be on Mg's site in different crystals"], "results": {"r²SCAN": {"method": {"name": "r²SCAN supercell at one k-point, searched from several starting structures in PBEsol, corrected for its size, and set against HSE06's band edges, with the energies of the states that are stable or nearly so from a larger supercell of 160 atoms", "program": "VASP 6.6.1 for the supercells and the alignment of the band edges, and our DFT code for the host's permittivities, gap in HSE06 and competing phases, with our own scripts for the search, the relaxations and the size correction", "known_error": "As it's run here, against 16 measured levels of s and p elements on a site (12 in Si or Ge), this method was 0.09 eV off on average, or 7% of the gap (34% at worst), where guessing mid-gap is 31% off. That passed our mark. It gave no value for 2 more. The tests of the method as it's run here weren't blind: the calculation, and our rules for which values count, were refined after results on those cases had been seen, though nothing was fitted to them. Localised holes have come out as much as 0.8 eV too deep, which for Zn in Ga₂O₃ was 108% of the measured depth. Formation energies were checked only for 8 interstitial 3d metals in Si, and were 0.43 eV (16%) from measured ones on average, and mostly too low.", "formation_energies": "They are VASP's, all lowered by 0.08 eV, which is our DFT code's difference from it on single points at a charge of 0, each with its own elements. That is because VASP's PAW files here are lighter."}, "values": {"host_band_gap_in_HSE06_eV": 6.54, "stable_charges": [1, 0], "transition_levels": [{"charges": "+1/0", "rests_on": "the carrier's orbital in the distorted cell without it, which avoids self-interaction", "above_valence_band_eV": 0.96, "below_conduction_band_eV": 5.58, "kind": "hole localised at the defect"}], "formation_energy_with_fermi_level_at_valence_band_top_eV": {"+1": 0.78, "0": 1.74}, "formation_energy_with_fermi_level_in_mid_gap_eV": 1.74, "growth_for_these_energies": {"favours_the_defect": "most", "chemical_potentials_from_elements_at_0_K_eV": {"Be": -0.01, "Mg": 0.0}, "in_equilibrium_with": ["solid BeO from the Materials Project"]}, "unpaired_electrons": {"+1": 1, "0": 0}, "capture_of_a_carrier": {"charge_before": 1, "captures": "electron", "zero_phonon_line_eV": 5.58, "relaxation_energy_eV": 1.14, "mean_phonon_energy_meV": 73, "huang_rhys_factor": 15.6, "classical_barrier_to_nonradiative_capture_eV": 4.33, "emission_peak_if_radiative_eV": 4.44, "emission_width_at_300_K_eV": 0.72}}, "bader_charges": {"method": "Bader's partition of r²SCAN's density in our DFT code, on VASP's structures and spins, in units of e. They are usually much smaller than formal charges.", "by_the_cell's_charge": {"0": {"guest": 1.77, "atom_that_it_replaces": 1.74, "nearest_neighbours": [{"element": "O", "count": 3, "mean_charge": -1.77, "in_the_perfect_crystal": -1.74}]}}}, "second_code": {"method": "Our DFT code repeated the stable states in r²SCAN as single points on VASP's structures and spins, with its own PAW files and its own energies of the elements. It then searched each for a lower electronic state, with the spin free and the atoms held. The structures, the band edges, any change in a larger supercell and any hydrogen-like estimate are taken from the first calculation, so those aren't checked. For a localised carrier only the closed shell at its structure was repeated, since its energy is taken from that.", "levels_above_valence_band": {"(+1/0)": {"VASP_eV": 0.96, "dft_eV": 0.94, "difference_as_percent_of_the_gap": -0.3}}, "formation_energy_from_the_elements_in_mid_gap": {"VASP_eV": 1.81, "dft_eV": 1.73, "difference_as_percent": -4.3}, "search_by_charge": {"0": "It found no state more than 0.05 eV lower."}}}, "HSE06": {"method": {"name": "HSE06 supercell at one k-point, with the atoms relaxed from where r²SCAN left them after a search in PBEsol, and corrected for its size, with r²SCAN's changes of energy in a larger supercell of 160 atoms", "program": "Our DFT code, after the semilocal runs in VASP 6.6.1, with our own scripts for the search, the relaxations and the size correction", "known_error": "As it's run here, against 18 measured levels of s and p elements on a site (13 in Si or Ge), this method was 0.08 eV off on average, or 9% of the gap (36% at worst), and mostly too high, where guessing mid-gap is 32% off. That passed our mark. The tests of the method as it's run here weren't blind: the calculation, and our rules for which values count, were refined after results on those cases had been seen, though nothing was fitted to them. It usually binds a localised hole less deeply than the study in r²SCAN does."}, "values": {"stable_charges": null, "transition_levels": null}}, "DD-RSH-CAM": {"method": {"name": "DD-RSH-CAM supercell at one k-point, with the atoms relaxed from where r²SCAN left them after a search in PBEsol, and corrected for its size, with r²SCAN's changes of energy in a larger supercell of 160 atoms", "program": "Our DFT code, after the semilocal runs in VASP 6.6.1, with our own scripts for the search, the relaxations and the size correction", "known_error": "As it's run here, against 16 measured levels of s and p elements on a site (13 in Si or Ge), this method was 0.10 eV off on average, or 10% of the gap (42% at worst), and mostly too high, where guessing mid-gap is 31% off. That passed our mark. It gave no value for 2 more. The tests of the method as it's run here weren't blind: the calculation, and our rules for which values count, were refined after results on those cases had been seen, though nothing was fitted to them. Localised holes have come out over 1 eV too deep, which for Li in MgO is over 150% of the measured depth."}, "values": {"host_band_gap_eV": 8.53, "stable_charges": [2, 1, 0], "transition_levels": [{"charges": "+2/+1", "above_valence_band_eV": 1.08, "below_conduction_band_eV": 7.45}, {"charges": "+1/0", "above_valence_band_eV": 1.67, "below_conduction_band_eV": 6.85}], "capture_of_a_carrier": {"charge_before": 1, "captures": "electron", "zero_phonon_line_eV": 6.85, "relaxation_energy_eV": 1.53, "mean_phonon_energy_meV": 70, "huang_rhys_factor": 22.0, "classical_barrier_to_nonradiative_capture_eV": 4.63, "emission_peak_if_radiative_eV": 5.32, "emission_width_at_300_K_eV": 0.82}, "further_charges_may_be_stable": true}}}, "agreement": "The functionals r²SCAN and DD-RSH-CAM agree that this defect can turn positive (a donor level), but not on its charges: in r²SCAN it is stable at a charge of +1 and 0; in DD-RSH-CAM at +2, +1 and 0. A level counts here however deep it is, and needn't dope the crystal. Further charges may be stable in DD-RSH-CAM. The defect has no settled list of charges in HSE06. The one level that can be compared is (+1/0): r²SCAN and DD-RSH-CAM put it 15% and 20% of the way up their gaps, and differ by 5% of the gap. Levels that aren't settled in HSE06 are left out of this comparison, and may differ more. These results aren't independent: the hybrids start from r²SCAN's structures and spins, or from each other's, and try no other charge, and r²SCAN takes HSE06's band edges.", "formation_energy_from_the_elements_in_mid_gap": {"about": "The guest comes from its element at 0 K, and any atom that it replaces returns to its own, so no compound limits their chemical potentials. The Fermi level is in the middle of HSE06's gap, and each method has its own lowest charge there. The elements have r²SCAN's structures and magnetic orders in each method, but for weak moments and moves worth under 0.05 eV, and any change that r²SCAN found in a larger supercell is added in each. Unless it's noted otherwise, the r²SCAN and rev-vdW-DF2 values are VASP's, shifted by our DFT code's difference from it on single points in r²SCAN. The HSE06 value comes from the same code and supercells as its levels, with no dispersion forces. The rev-vdW-DF2 value comes from single points in VASP on r²SCAN's structures and spins, at each charge within 0.5 eV of the lowest in r²SCAN. HSE06's and rev-vdW-DF2's formation energies haven't been checked against measurements.", "r²SCAN": {"program": "VASP, shifted towards our DFT code", "charge": 0, "energy_eV": 1.73}, "HSE06": {"no_value": "It isn't settled in this method."}, "rev-vdW-DF2": {"program": "VASP, shifted towards our DFT code", "charge": 0, "energy_eV": 1.53}, "agreement": {"on_the_sign": "they agree", "spread_eV": 0.2, "spread_as_percent_of_the_mean_size": 12}}, "explaining_quantities": {"about": "These are for the first supercell, and the charges that came out stable, except those whose energy is only an estimate. Each functional relaxes from the last one's structure, and stops once it's predicted to gain under 8 meV more (16 in r²SCAN, after its first step), so distances may be a few hundredths of an Å off its own minimum, or still the last one's. One k-point can split bonds that should be equal, by as much as 6% for a soft centre in a narrow gap, and so a splitting of that size doesn't show a real distortion. A guest's move off its site may be false too. Orbitals are Kohn–Sham ones at the supercell's one k-point, which misses the band edges, and count from that functional's own valence-band top with no correction for the cell's charge, so they aren't transition levels. The nearest atoms needn't all be bonded.", "host_band_edges_on_r²SCAN's_structure_with_the_mean_potentials_aligned": {"r²SCAN": {"valence_band_top_eV": 0.0, "conduction_band_bottom_eV": 5.66}, "HSE06": {"valence_band_top_eV": -0.84, "conduction_band_bottom_eV": 5.7}}, "host_static_permittivity_in_r²SCAN_principal_values": [9.8, 9.8, 9.8], "r²SCAN": {"moments_and_shares": "within VASP's atomic spheres", "nearest_atoms_of_the_replaced_atom_Å": {"O": [2.1, 2.1, 2.1, 2.1, 2.1, 2.1]}, "by_charge": {"+1": {"nearest_atoms_Å": {"O": [1.62, 1.66, 1.66, 2.54], "Mg": [2.52, 2.52]}, "guest_off_its_site_Å": 0.64, "largest_move_of_a_host_atom_Å": 0.19, "percent_of_the_trapped_carrier_on_the_guest": 0}, "0": {"no_atom_moved_in_this_functional": true, "nearest_atoms_Å": {"O": [1.7, 1.7, 1.7, 2.48, 2.48, 2.48]}, "guest_off_its_site_Å": 0.51, "largest_move_of_a_host_atom_Å": 0.16, "the_cell's_moment_μB": 0, "highest_filled_orbital": {"eV": -0.03, "percent_on_the_guest": 0}, "lowest_empty_orbital": {"eV": 6.29, "percent_on_the_guest": 3}}}}, "HSE06": {"moments_and_shares": "Hirshfeld's and Voronoi's, in our DFT code", "nearest_atoms_of_the_replaced_atom_Å": {"O": [2.1, 2.1, 2.1, 2.1, 2.1, 2.1]}, "by_charge": {"0": {"is_settled": false, "nearest_atoms_Å": {"O": [1.65, 1.65, 1.65], "Mg": [2.55, 2.55, 2.55]}, "guest_off_its_site_Å": 0.61, "largest_move_of_a_host_atom_Å": 0.17, "the_cell's_moment_μB": 0, "highest_filled_orbital": {"eV": -0.03, "percent_on_the_guest": 0}, "lowest_empty_orbital": {"eV": 7.19, "percent_on_the_guest": 3}}}}, "DD-RSH-CAM": {"moments_and_shares": "Hirshfeld's and Voronoi's, in our DFT code", "nearest_atoms_of_the_replaced_atom_Å": {"O": [2.1, 2.1, 2.1, 2.1, 2.1, 2.1]}, "by_charge": {"+2": {"nearest_atoms_Å": {"O": [1.65, 1.65, 1.68, 1.71, 2.35], "Mg": [2.52]}, "guest_off_its_site_Å": 0.63, "largest_move_of_a_host_atom_Å": 1.35, "the_cell's_moment_μB": 0, "highest_filled_orbital": {"eV": 0.01, "percent_on_the_guest": 0}, "lowest_empty_orbital": {"eV": 7.31, "percent_on_the_guest": 1}}, "+1": {"nearest_atoms_Å": {"O": [1.58, 1.61, 1.61], "Mg": [2.47, 2.47, 2.5]}, "guest_off_its_site_Å": 0.75, "largest_move_of_a_host_atom_Å": 0.19, "the_cell's_moment_μB": 1, "moment_on_the_guest_μB": 0.0, "highest_filled_orbital": {"eV": -0.1, "percent_on_the_guest": 0}, "lowest_empty_orbital": {"eV": 4.17, "percent_on_the_guest": 2}}, "0": {"nearest_atoms_Å": {"O": [1.62, 1.62, 1.62], "Mg": [2.52, 2.52, 2.52]}, "guest_off_its_site_Å": 0.68, "largest_move_of_a_host_atom_Å": 0.18, "the_cell's_moment_μB": 0, "highest_filled_orbital": {"eV": -0.05, "percent_on_the_guest": 0}, "lowest_empty_orbital": {"eV": 9.23, "percent_on_the_guest": 3}}}}}, "structure": {"host": {"relaxed_in": "r²SCAN", "relaxed_by": "our DFT code", "cell": {"a": 4.204}, "sites": [["Mg", "4a", 0, 0, 0], ["O", "4b", 0.5, 0.5, 0.5]], "starting_structure": "a measured one from the Crystallography Open Database"}, "defect_in_r²SCAN": {"supercell_vectors_Å": [[-6.306, 4.204, 6.306], [-6.306, -6.306, 4.204], [6.306, 4.204, 6.306]], "the_16_nearest_atoms_from_the_guest_by_charge_Å": {"+1": [["O", 1.56, -0.3, -0.3], ["O", -0.41, -0.31, 1.58], ["O", -0.41, 1.58, -0.31], ["Mg", 1.72, -0.34, 1.82], ["Mg", 1.72, 1.82, -0.34], ["O", -0.45, -2.48, -0.33], ["O", -0.45, -0.33, -2.48], ["Mg", -0.44, 1.8, 1.8], ["O", -2.59, -0.34, -0.34], ["Mg", 1.62, -2.44, -0.33], ["Mg", 1.62, -0.33, -2.44], ["Mg", -0.43, 1.72, -2.43], ["O", 1.67, 1.77, 1.77], ["Mg", -0.43, -2.44, 1.72], ["Mg", -2.53, -0.33, 1.79], ["Mg", -2.53, 1.79, -0.33]], "0": [["O", -0.26, 1.66, -0.26], ["O", -0.26, -0.26, 1.66], ["O", 1.66, -0.26, -0.26], ["O", -2.44, -0.29, -0.29], ["O", -0.28, -0.29, -2.45], ["O", -0.28, -2.45, -0.29], ["Mg", -0.29, 1.83, 1.84], ["Mg", 1.84, 1.84, -0.29], ["Mg", 1.84, -0.29, 1.84], ["Mg", -2.39, 1.76, -0.29], ["Mg", -2.39, -0.29, 1.76], ["Mg", -0.29, 1.76, -2.39], ["Mg", -0.29, -2.4, 1.76], ["Mg", 1.76, -0.29, -2.39], ["Mg", 1.77, -2.4, -0.29], ["O", 1.82, 1.81, 1.81]]}}}, "notes": {"on all the methods": ["Charges from +2 to −2 were calculated, in a supercell of 78 atoms whose images lie 9.9 Å apart. There, at one mean-value k-point, away from Γ, VASP relaxed 22 defect structures with PBEsol, and then, with r²SCAN, the best at each charge that the defect held. A relaxation stops, often at its first step in the second functional, once it is predicted to gain under 4 meV more in the first or 8 meV in the second (16 after its first step), and that gain is counted. One that runs out of steps may have up to 50 meV left. The size correction (after Kumagai and Oba) uses a static permittivity of 9.8. Of the structures in PBEsol, 4 began from random distortions, at a charge of 0. Where PBEsol left other forms near the best there, the lowest few were relaxed in r²SCAN too. That stage found no clearly lower state that is counted.", "An electron that might trap itself beside it wasn't sought.", "Every value leaves out spin–orbit coupling, which in r²SCAN hardly changes the host's gap.", "The host was relaxed with its symmetry kept. On a coarser k-mesh that both codes took, VASP's gap with the supercell's PAW files differs from our DFT code's in HSE06 by −0.033 eV (−0.5%), and in DD-RSH-CAM by −0.105 eV (−1.2%). The conduction-band bottom is set by our DFT code's gap, so depths below it from VASP's cells would change by as much against VASP's own.", "DD-RSH-CAM's share of exact exchange comes from the electronic permittivity in r²SCAN, and wasn't made self-consistent. Fitted to the screening in the random-phase approximation on r²SCAN's bands, its inverse range is 1.47 Å⁻¹.", "The search can still miss a lower structure. In 91 settled defects of a random sample, twelve further random starting structures at each charge that they held lowered the least energy at some Fermi level by over 0.1 eV in 11, in r²SCAN's first supercell. The median of those falls was 0.4 eV (17% of the gap), and the largest 1.9 eV. Counting unstable charges too, 27 of 424 states fell by over 0.1 eV. This record's values include no such further random structures.", "To scale any error here, 0.1 eV is 1.5% of this crystal's gap in HSE06. The tests and other runs of ours that the methods' notes cite mostly used earlier builds of the programs."], "on r²SCAN": ["Aligned by the mean electrostatic potential, HSE06's valence-band top lies 0.84 eV below r²SCAN's, and its conduction-band bottom 0.04 eV above r²SCAN's, whose gap is 5.66 eV with the supercell's settings. Unless it is said below, a deep level stays put while those edges move, so its depth changes by that edge's shift.", "With r²SCAN, VASP also relaxed the states that are stable or nearly so in a larger supercell, of 160 atoms whose images lie 12.6 Å apart, and corrected them likewise. That changed their energies by 0.00 eV at +1 with the hole trapped and 0.00 eV at 0. The results include those changes, while the structures and the relaxation that follows a capture are the first cell's. Any other charge takes the change of the nearest one that was repeated without a trapped carrier. Counting from the valence-band top, the first cell alone gave (+1/0) at 0.96 eV.", "At the level (+1/0) the hole is localised on a single O (one with 5 Mg neighbours). Its energy is taken from the orbital that it empties, in the distorted cell with that orbital filled, since r²SCAN would spread it out, and moves with the valence-band top from r²SCAN to HSE06.", "At a charge of 0, it has 3 O at 1.70 Å, where Mg had 6 O at 2.10 Å (of which 3 O are now 2.48 Å away), and lies 0.5 Å off the site. At a charge of +1 the defect has the localised hole. 73% of its orbital is on one O. The O's 5 bonds to Mg, of 2.06 Å, lengthen by between 0.07 and 0.12 Å.", "At a charge of +1 the defect can capture an electron from the conduction-band bottom, which frees 5.58 eV. The atoms then move, by 1.2 amu^½ Å in mass-weighted distance, and give 1.14 eV to phonons, so the emission peaks at 4.44 eV. Of that relaxation, 0.48 eV is the correction for the cell's size, mostly for the ions' polarisation beyond it. The motion and its forces are only those within the cell. By the forces that set off that motion, the phonons' mean energy is 73 meV, and so the Huang–Rhys factor is 16. That makes the band 0.68 eV wide at half its height in the cold, and 0.72 eV at 300 K. The two states' parabolas cross 4.3 eV up, which is the classical barrier to capture without light. Any error in HSE06's gap passes into these energies. Stiff modes rule the phonons' mean energy, so the Huang–Rhys factor is a lower bound. In our tests of an earlier version of this method in GaN, emission peaks were 0.15 to 0.9 eV too low, or 4 to 26% of its gap.", "By this method a hole also traps itself in the perfect crystal, by 0.33 eV, so no more than the rest of its depth binds it to the defect.", "With the Fermi level at the valence-band top, the formation energy is 1.93 eV at a charge of +2. By these runs that charge is never stable, and in a larger cell the defect may not keep it.", "O₂ is taken as no richer than at 1000 K and 1 bar, and all else is at 0 K.", "HSE06 often makes so wide a gap too narrow, by a few tenths of an eV or, in the widest, by over 2 eV, so levels may lie further from one edge or both than is given, and one just inside the true gap may be missed. The edges' error also passes into the formation energies of charged states, and of those with a shallow or localised carrier.", "The chemical potentials rest on energies at 0 K in r²SCAN, by our DFT code, of the elements, the host and any competing phases, each relaxed within its symmetry and searched for lower magnetic states in small cells. Those phases were picked from lists of known and predicted crystals by earlier calculations and learned potentials' estimates, so one may have been missed. Unmeasured cells that seem to be only the host with a little of the guest weren't counted.", "The formation energy depends only on the difference between the two chemical potentials, and other pairs may give the same.", "Only the nearest neighbours are listed, so longer bonds may be left out."], "on HSE06": ["Our DFT code then relaxed the perfect cell and three of the defect's structures in HSE06, on the same lattice. The perfect cell's atoms hardly moved. The valence-band top is the perfect cell's highest level, moved by HSE06's step from its k-point to the true top, and the gap of 6.5 eV is HSE06's by our DFT code.", "At each structure's end our DFT code searched for a lower electronic state, with the net spin free. The atoms were held in that search, so it can miss a state that is lower only once they have moved. For the states that count it found none more than 0.03 eV lower.", "With r²SCAN, VASP also relaxed the states that are stable or nearly so in a larger supercell, of 160 atoms whose images lie 12.6 Å apart, and corrected them likewise. That changed their energies by 0.00 eV at +1 and 0.00 eV at 0. HSE06 wasn't run in that cell, and its energies at those charges are given the same changes. Any other charge takes the change of the nearest one that was repeated without a trapped carrier. Where its own hole is spread and not trapped, that state takes the change of the one without it.", "Its levels in HSE06 aren't settled, since the study in r²SCAN, with self-interaction taken out, traps a hole on it, and the hybrid binds it less than that study does, and by under 0.6 eV if at all, starting from a structure from that study.", "Counting from the valence-band top, the study from r²SCAN's energies, in the same gap, has (+1/0) at 0.96 eV. That study's energy at a charge of +1 isn't plain r²SCAN's, whose self-interaction tends to spread a carrier. The trapped hole's energy is taken from its orbital, as calculated in the same structure without that carrier.", "These further numbers aren't settled. By HSE06's own states, at +2, +1 and 0, (+1/0) lies 0.14 eV above the valence-band top."], "on DD-RSH-CAM": ["Our DFT code then relaxed the perfect cell and three of the defect's structures in DD-RSH-CAM, on the same lattice. The perfect cell's atoms hardly moved. The valence-band top is the perfect cell's highest level, moved by DD-RSH-CAM's step from its k-point to the true top, and the gap of 8.5 eV is DD-RSH-CAM's by our DFT code. DD-RSH-CAM's share of exact exchange falls from 100% at short range to 33% at long range, which is the inverse of the crystal's electronic permittivity, and is half way between at 0.3 Å.", "At each structure's end our DFT code searched for a lower electronic state, with the net spin free. The atoms were held in that search, so it can miss a state that is lower only once they have moved. For the states that count it found none more than 0.03 eV lower.", "With r²SCAN, VASP also relaxed the states that are stable or nearly so in a larger supercell, of 160 atoms whose images lie 12.6 Å apart, and corrected them likewise. That changed their energies by 0.00 eV at +1 and 0.00 eV at 0. DD-RSH-CAM wasn't run in that cell, and its energies at those charges are given the same changes. Any other charge takes the change of the nearest one that was repeated without a trapped carrier. Where its own hole is spread and not trapped, that state takes the change of the one without it.", "As the Fermi level rises through the gap, the defect's charge goes from +2 to +1, then 0. (+2/+1) lies 1.08 eV above the valence-band top and 7.45 eV below the conduction-band bottom. (+1/0) lies 1.67 eV above the valence-band top and 6.85 eV below the conduction-band bottom. No negative state was found to be stable in the gap.", "Counting from the valence-band top, the study from r²SCAN's energies, in HSE06's gap of 6.5 eV, has (+1/0) at 0.96 eV. That puts (+1/0) 5.58 eV below HSE06's conduction-band bottom. That study's energy at a charge of +1 isn't plain r²SCAN's, whose self-interaction tends to spread a carrier. The trapped hole's energy is taken from its orbital, as calculated in the same structure without that carrier.", "At a charge of 0, it has 3 O at 1.62 Å, where Mg had 6 O at 2.10 Å (of which 3 O are now 2.66 Å away), and lies 0.7 Å off the site. At a charge of +1, with one unpaired electron and 82% of the atoms' spin on one O, it has 3 O at 1.58 to 1.61 Å, where Mg had 6 O at 2.10 Å (of which 3 O are now 2.65 to 2.69 Å away), and lies 0.8 Å off the site. At a charge of +2, it has 4 O at 1.65 to 1.71 Å, where Mg had 6 O at 2.10 Å (of which 2 O are now 2.35 to 2.81 Å away), and lies 0.6 Å off the site, and one O atom has moved 1.3 Å towards the defect's site, and two O have formed a bond of 1.46 Å.", "The defect's own relaxation in DD-RSH-CAM gained 0.11 eV at +2, 0.11 eV at +1 and 0.11 eV at 0. With self-interaction taken out, the study in r²SCAN traps a hole 0.96 eV from the valence-band top, at a charge of +1. Methods can differ by half an eV or more on such a carrier, even on one structure.", "At a charge of +1 the defect can capture an electron from the conduction-band bottom, which frees 6.85 eV. The atoms then move, by 1.6 amu^½ Å in mass-weighted distance, and give 1.53 eV to phonons, so the emission peaks at 5.32 eV. Of that relaxation, 0.50 eV is the correction for the cell's size, mostly for the ions' polarisation beyond it. The motion and its forces are only those within the cell. By the forces that set off that motion, the phonons' mean energy is 70 meV, and so the Huang–Rhys factor is 22. That makes the band 0.77 eV wide at half its height in the cold, and 0.82 eV at 300 K. The two states' parabolas cross 4.6 eV up, which is the classical barrier to capture without light. Any error in DD-RSH-CAM's gap passes into these energies. Stiff modes rule the phonons' mean energy, so the Huang–Rhys factor is a lower bound. This hybrid's light, as it's calculated here, wasn't checked against measurement.", "In the study in r²SCAN, the last hole at a charge of +2 is bound hardly more deeply, if at all, than one that traps itself in the perfect crystal, which gains 0.33 eV with its self-interaction avoided. So it may belong or pass to the host, and that charge may not be stable. In our tests on oxides of Zn, Cd or main-group metals, DD-RSH-CAM's gap was usually wider than the measured one, in nine of them by 0.7 eV on average. So this gap may be too wide, and levels may lie nearer one edge or both than is given.", "The search didn't go past a charge of +2, at which two O are bonded to each other. Such a state can often take a further hole, so a higher charge may be stable.", "The search can miss holes that are trapped on separate anions, and the hybrid was given a further start for them only where its notes say so, on one choice of atoms. So a state with several holes may lie lower than any here, by some tenths of an eV or more, which would move or add levels on the valence band's side.", "At a charge of +2, some of the holes are in a bond between the host's own O atoms. We have no sound result for such a bond in the perfect crystal, which may form it as readily, so a level at which it forms may be the host's rather than the guest's.", "This Be has no valence electron left to give once the defect's charge is 0, so at +2 the further holes are on the host's atoms.", "Only the nearest neighbours are listed, so longer bonds may be left out."]}, "run_times": ["HSE06 single point, with a search for lower states, in our DFT code (78 atoms): 170 s on 8 vCPUs (AMD EPYC).", "HSE06 relaxation, with a search for lower states, in our DFT code, 4 runs (78 atoms): 87 to 693 s each on 8 vCPUs (AMD EPYC, Intel Xeon).", "HSE06 band edges of the host in our DFT code (2 atoms): 5 s on 16 vCPUs (AMD EPYC).", "DD-RSH-CAM single point, with a search for lower states, in our DFT code (78 atoms): 275 s on 8 vCPUs (AMD EPYC).", "DD-RSH-CAM relaxation, with a search for lower states, in our DFT code, 4 runs (78 atoms): 150 to 1,882 s each on 8 vCPUs (AMD EPYC, Intel Xeon).", "DD-RSH-CAM band edges of the host in our DFT code (2 atoms): 6 s on 16 vCPUs (AMD EPYC).", "DD-RSH-CAM single point, with a search for lower states, in our DFT code (78 atoms): 12 s on one H200.", "r²SCAN single point, with a search for lower states, in our DFT code, 3 runs (78 atoms): 38 to 68 s each on 8 vCPUs (AMD EPYC, Intel Xeon).", "r²SCAN single point of a reference in our DFT code, 2 runs (2 atoms): 3 to 4 s each on 8 vCPUs (AMD EPYC)."]}